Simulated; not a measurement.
{"series": "Ru adatoms at steps of Au", "what_changes": "the step", "about": "These values are gathered from the members' own records, and the series may have further members that aren't given here. A pair of members is compared in the methods that have both. The methods disagree on it if two put it in opposite orders, each by more than any stated margin, and it's otherwise too close to tell if one is within that margin. Signs are counted likewise. A percentage is null where the mean size is within the margin. Agreement between methods doesn't show that they're right.", "quantities": [{"quantity": "barrier for hopping along the step's foot, in eV", "methods_and_checks": ["Plane-wave PAW in the DFT code. Sites and paths were searched on a learned potential that was corrected to each member's first method, and were converged in every semilocal one, while any hybrid's values are single points. The steps lie only four to six rows apart, and wider terraces weren't tried. That, the slab's thinness and its k-mesh can each move a small value by a large part of itself. A barrier for hopping is the highest saddle on the lowest route that was found from the adatom's lowest site to a copy of it, less that site's energy. Against 5 measured barriers along steps, r²SCAN+rVV10's median error is 35% (0.27 eV), and against 10 measured Ehrlich–Schwoebel barriers it is 0.15 eV (120% of their mean size), with 0.68 eV the worst. PBEsol's are 39% and 136%, and RPBE's 30% and 98%. Always guessing the median measured value would err by 18% and 0.05 eV (44%), so both miss our marks. It was noticed afterwards that one measured descent probably counts from a trap at the step's brink. Counted so, r²SCAN+rVV10's median error falls to 0.10 eV (85%), which still misses. Real steps have kinks, at which descent can be easier."], "members": [{"member": "a B step (with a triangular microfacet) of Au(111)", "note": "Its own record lists a doubt, and the adatom is only metastable on the surface.", "r²SCAN+rVV10": 0.58, "PBEsol": 0.638, "RPBE": 0.507}, {"member": "a close-packed step of Au(100)", "note": "Its own record lists a doubt, and the adatom is only metastable on the surface.", "r²SCAN+rVV10": 0.565, "PBEsol": 0.699}, {"member": "an A step (with a square microfacet) of Au(111)", "note": "Its own record lists a doubt, and the adatom is only metastable on the surface.", "r²SCAN+rVV10": 0.643, "PBEsol": 0.785, "RPBE": 0.638}], "agreement": {"margin": 0.02, "all methods": {"on_each_member's_sign": {"agree": 3, "disagree": 0}, "on_each_pair's_order": {"agree": 2, "disagree": 0, "too_close_to_tell": 1}}, "PBEsol against r²SCAN+rVV10": {"on_each_member's_sign": {"agree": 3, "disagree": 0}, "on_each_pair's_order": {"agree": 2, "disagree": 0, "too_close_to_tell": 1}, "mean_difference": 0.111, "mean_absolute_difference_as_percent_of_the_mean_size": 18.7, "mean_absolute_difference_in_changes_between_members_as_percent_of_their_mean_size": 107.7}, "RPBE against r²SCAN+rVV10": {"on_each_member's_sign": {"agree": 2, "disagree": 0}, "on_each_pair's_order": {"agree": 1, "disagree": 0}, "mean_difference": -0.039, "mean_absolute_difference_as_percent_of_the_mean_size": 6.4, "mean_absolute_difference_in_changes_between_members_as_percent_of_their_mean_size": 107.9}}}, {"quantity": "Ehrlich–Schwoebel barrier, by a hop, in eV", "methods_and_checks": ["Plane-wave PAW in the DFT code. Sites and paths were searched on a learned potential that was corrected to each member's first method, and were converged in every semilocal one, while any hybrid's values are single points. The steps lie only four to six rows apart, and wider terraces weren't tried. That, the slab's thinness and its k-mesh can each move a small value by a large part of itself. An Ehrlich–Schwoebel barrier is the descent's saddle less that of the terrace's hop. Against 5 measured barriers along steps, r²SCAN+rVV10's median error is 35% (0.27 eV), and against 10 measured Ehrlich–Schwoebel barriers it is 0.15 eV (120% of their mean size), with 0.68 eV the worst. PBEsol's are 39% and 136%, and RPBE's 30% and 98%. Always guessing the median measured value would err by 18% and 0.05 eV (44%), so both miss our marks. It was noticed afterwards that one measured descent probably counts from a trap at the step's brink. Counted so, r²SCAN+rVV10's median error falls to 0.10 eV (85%), which still misses. Real steps have kinks, at which descent can be easier."], "members": [{"member": "a B step (with a triangular microfacet) of Au(111)", "note": "Its own record lists a doubt, and the adatom is only metastable on the surface.", "r²SCAN+rVV10": 0.397, "PBEsol": 0.362, "RPBE": 0.128}, {"member": "a close-packed step of Au(100)", "note": "Its own record lists a doubt, and the adatom is only metastable on the surface.", "r²SCAN+rVV10": 0.291, "PBEsol": 0.297, "RPBE": 0.173}, {"member": "an A step (with a square microfacet) of Au(111)", "note": "Its own record lists a doubt, and the adatom is only metastable on the surface.", "r²SCAN+rVV10": 0.365, "PBEsol": 0.468, "RPBE": 0.328}], "agreement": {"margin": 0.02, "all methods": {"on_each_member's_sign": {"agree": 3, "disagree": 0}, "on_each_pair's_order": {"agree": 1, "disagree": 2}}, "PBEsol against r²SCAN+rVV10": {"on_each_member's_sign": {"agree": 3, "disagree": 0}, "on_each_pair's_order": {"agree": 2, "disagree": 1}, "mean_difference": 0.0247, "mean_absolute_difference_as_percent_of_the_mean_size": 13.7, "mean_absolute_difference_in_changes_between_members_as_percent_of_their_mean_size": 130.2}, "RPBE against r²SCAN+rVV10": {"on_each_member's_sign": {"agree": 3, "disagree": 0}, "on_each_pair's_order": {"agree": 1, "disagree": 2}, "mean_difference": -0.141, "mean_absolute_difference_as_percent_of_the_mean_size": 40.3, "mean_absolute_difference_in_changes_between_members_as_percent_of_their_mean_size": 218.9}}}, {"quantity": "Ehrlich–Schwoebel barrier, by exchange, in eV", "methods_and_checks": ["Plane-wave PAW in the DFT code. Sites and paths were searched on a learned potential that was corrected to each member's first method, and were converged in every semilocal one, while any hybrid's values are single points. The steps lie only four to six rows apart, and wider terraces weren't tried. That, the slab's thinness and its k-mesh can each move a small value by a large part of itself. An Ehrlich–Schwoebel barrier is the descent's saddle less that of the terrace's hop. Against 5 measured barriers along steps, r²SCAN+rVV10's median error is 35% (0.27 eV), and against 10 measured Ehrlich–Schwoebel barriers it is 0.15 eV (120% of their mean size), with 0.68 eV the worst. PBEsol's are 39% and 136%, and RPBE's 30% and 98%. Always guessing the median measured value would err by 18% and 0.05 eV (44%), so both miss our marks. It was noticed afterwards that one measured descent probably counts from a trap at the step's brink. Counted so, r²SCAN+rVV10's median error falls to 0.10 eV (85%), which still misses. Real steps have kinks, at which descent can be easier."], "members": [{"member": "a B step (with a triangular microfacet) of Au(111)", "note": "Its own record lists a doubt, and the adatom is only metastable on the surface.", "r²SCAN+rVV10": -0.125, "PBEsol": -0.191, "RPBE": -0.174}, {"member": "a close-packed step of Au(100)", "note": "Its own record lists a doubt, and the adatom is only metastable on the surface.", "RPBE": -0.965}, {"member": "an A step (with a square microfacet) of Au(111)", "note": "Its own record lists a doubt, and the adatom is only metastable on the surface.", "r²SCAN+rVV10": -0.21, "PBEsol": -0.28, "RPBE": -0.205}], "agreement": {"margin": 0.02, "all methods": {"on_each_member's_sign": {"agree": 2, "disagree": 0}, "on_each_pair's_order": {"agree": 1, "disagree": 0}}, "r²SCAN+rVV10 against RPBE": {"on_each_member's_sign": {"agree": 2, "disagree": 0}, "on_each_pair's_order": {"agree": 1, "disagree": 0}, "mean_difference": 0.022, "mean_absolute_difference_as_percent_of_the_mean_size": 14.2, "mean_absolute_difference_in_changes_between_members_as_percent_of_their_mean_size": 174.2}, "PBEsol against RPBE": {"on_each_member's_sign": {"agree": 2, "disagree": 0}, "on_each_pair's_order": {"agree": 1, "disagree": 0}, "mean_difference": -0.046, "mean_absolute_difference_as_percent_of_the_mean_size": 24.3, "mean_absolute_difference_in_changes_between_members_as_percent_of_their_mean_size": 187.1}}}, {"quantity": "energy at the step's foot, from the terrace, in eV", "methods_and_checks": ["Plane-wave PAW in the DFT code. Sites and paths were searched on a learned potential that was corrected to each member's first method, and were converged in every semilocal one, while any hybrid's values are single points. The steps lie only four to six rows apart, and wider terraces weren't tried. That, the slab's thinness and its k-mesh can each move a small value by a large part of itself. It is negative where the step's foot binds the adatom more strongly than the terrace does. It wasn't checked against measurements."], "members": [{"member": "a B step (with a triangular microfacet) of Au(111)", "note": "Its own record lists a doubt, and the adatom is only metastable on the surface.", "r²SCAN+rVV10": -1.019, "PBEsol": -1.105, "RPBE": -0.774}, {"member": "a close-packed step of Au(100)", "note": "Its own record lists a doubt, and the adatom is only metastable on the surface.", "r²SCAN+rVV10": -0.261, "PBEsol": -0.238, "RPBE": -0.124}, {"member": "an A step (with a square microfacet) of Au(111)", "note": "Its own record lists a doubt, and the adatom is only metastable on the surface.", "r²SCAN+rVV10": -1.059, "PBEsol": -1.22, "RPBE": -0.885}], "agreement": {"margin": 0.02, "all methods": {"on_each_member's_sign": {"agree": 3, "disagree": 0}, "on_each_pair's_order": {"agree": 3, "disagree": 0}}, "PBEsol against r²SCAN+rVV10": {"on_each_member's_sign": {"agree": 3, "disagree": 0}, "on_each_pair's_order": {"agree": 3, "disagree": 0}, "mean_difference": -0.0747, "mean_absolute_difference_as_percent_of_the_mean_size": 11.5, "mean_absolute_difference_in_changes_between_members_as_percent_of_their_mean_size": 23.1}, "RPBE against r²SCAN+rVV10": {"on_each_member's_sign": {"agree": 3, "disagree": 0}, "on_each_pair's_order": {"agree": 3, "disagree": 0}, "mean_difference": 0.185, "mean_absolute_difference_as_percent_of_the_mean_size": 23.8, "mean_absolute_difference_in_changes_between_members_as_percent_of_their_mean_size": 13.5}}}, {"quantity": "adsorption energy at the step's foot, in eV", "methods_and_checks": ["Plane-wave PAW in the DFT code. Sites and paths were searched on a learned potential that was corrected to each member's first method, and were converged in every semilocal one, while any hybrid's values are single points. The steps lie only four to six rows apart, and wider terraces weren't tried. That, the slab's thinness and its k-mesh can each move a small value by a large part of itself. An adsorption energy is from the clean slab and the free atom, and is negative where the atom binds. Against 26 measured adsorption energies of metal atoms, nearly all on metals, r²SCAN+rVV10's median error is 26% (0.53 eV; always guessing the measured median gives 15%), and it binds too strongly in 21. That misses our mark of 10%."], "members": [{"member": "a B step (with a triangular microfacet) of Au(111)", "note": "Its own record lists a doubt, and the adatom is only metastable on the surface.", "r²SCAN+rVV10": -4.242, "PBEsol": -4.777, "RPBE": -3.322}, {"member": "a close-packed step of Au(100)", "note": "Its own record lists a doubt, and the adatom is only metastable on the surface.", "r²SCAN+rVV10": -4.166, "PBEsol": -4.758, "RPBE": -3.299}, {"member": "an A step (with a square microfacet) of Au(111)", "note": "Its own record lists a doubt, and the adatom is only metastable on the surface.", "r²SCAN+rVV10": -4.269, "PBEsol": -4.838, "RPBE": -3.41}], "agreement": {"margin": 0.02, "all methods": {"on_each_member's_sign": {"agree": 3, "disagree": 0}, "on_each_pair's_order": {"agree": 2, "disagree": 0, "too_close_to_tell": 1}}, "PBEsol against r²SCAN+rVV10": {"on_each_member's_sign": {"agree": 3, "disagree": 0}, "on_each_pair's_order": {"agree": 2, "disagree": 0, "too_close_to_tell": 1}, "mean_difference": -0.565, "mean_absolute_difference_as_percent_of_the_mean_size": 13.4, "mean_absolute_difference_in_changes_between_members_as_percent_of_their_mean_size": 55.3}, "RPBE against r²SCAN+rVV10": {"on_each_member's_sign": {"agree": 3, "disagree": 0}, "on_each_pair's_order": {"agree": 3, "disagree": 0}, "mean_difference": 0.882, "mean_absolute_difference_as_percent_of_the_mean_size": 20.9, "mean_absolute_difference_in_changes_between_members_as_percent_of_their_mean_size": 59.2}}}]}